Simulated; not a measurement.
{"formula": "ZrSiO4", "space_group": "I4_1/amd", "property": "lattice thermal conductivity", "of": {"temperature_K": 600}, "method": {"name": "the phonons' Boltzmann equation with three-phonon, four-phonon and isotope scattering, and wave-like tunnelling between branches, on forces from r²SCAN", "program": "The DFT code, phono3py 4.13 and FourPhonon 1.3, with our own scripts for the force constants", "known_error": "In our test of r²SCAN near 300 K on 44 crystals that are bonded in three dimensions, it lay typically 13% above single crystals' measured values and 50% above polycrystals', and one in ten was off by a factor of 2."}, "notes": ["The crystal is taken as perfectly ordered, and any mixing of its elements on one kind of site, as in a solid solution, would usually lower the conductivity, and greatly if their masses differ widely.", "The conductivity is a mean over directions, for the perfect lattice as it is at 0 K, whether or not that survives to this temperature.", "The force constants were fitted to the forces in 76 randomly displaced supercells, with Born charges found by perturbation theory with r²SCAN.", "The strongest bonds set the cubic forces' share, which says little of a loosely held atom.", "The carriers' medians are weighted by the heat that each mode carries, and that of the free path needn't be the product of the other two. These medians follow whichever modes still carry the heat, so more scattering can raise them.", "Branches are counted from the lowest at each wavevector.", "The phonons' mesh has 686 wavevectors, and a listed mode's share of the heat is that of all its equivalent wavevectors together. The modes nearest Γ also stand for the longer waves that the mesh misses, so their shares, and those of the lowest frequencies, depend on the mesh.", "Tunnelling between branches is in the conductivity, and is left out of the shares of the heat and of the medians. Tunnelling isn't calculated again for any figure in grains, with one isotope or without four-phonon scattering.", "The grains' walls are taken to scatter every phonon.", "Wavevectors q are in the reciprocal axes of the conventional cell.", "The remaining notes are on the crystal's structure and ground state.", "The gap in r²SCAN is typically 20 to 30% too narrow, by our tests."], "values": {"conductivity_W_per_m_K": 10, "conductivity_by_axis_W_per_m_K": {"a": 9.7, "b": 9.7, "c": 12}, "isotopically_pure_conductivity_W_per_m_K": 10, "conductivity_in_100_nm_grains_W_per_m_K": 7.7, "lattice_thermal_diffusivity_mm2_per_s": 3.1, "isochoric_heat_capacity_MJ_per_m3_K": 3.32, "heat_carriers": {"median_free_path_nm": 22, "median_speed_km_per_s": 4.4, "median_lifetime_ps": 4.3, "percent_of_heat_capacity_that_carries_half_the_heat": 1.4}, "frequency_below_which_heat_is_carried_cm-1": {"50%": 112, "90%": 310}, "percent_of_heat_by_frequency_cm-1": {"0 to 50": 14, "50 to 100": 27, "100 to 150": 28, "150 to 200": 9, "200 to 250": 9, "250 to 300": 4, "300 to 350": 2, "350 to 400": 2, "400 to 450": 1, "450 to 500": 1, "over 500": 5}, "percent_of_heat_by_branch": {"1": 32, "2": 21, "3": 18, "4": 3, "5": 3, "6": 2, "7 to 36": 21}, "modes_that_carry_the_most_heat": [{"branch": 1, "at": "q = (1/7, 0, 0)", "equivalent_wavevectors": 4, "frequency_cm-1": 23, "speed_km_per_s": 3.1, "lifetime_ps": 130, "percent_of_heat": 4.2}, {"branch": 3, "at": "q = (1/7, 0, 1/7)", "equivalent_wavevectors": 8, "frequency_cm-1": 100, "speed_km_per_s": 9.0, "lifetime_ps": 6.9, "percent_of_heat": 3.4}, {"branch": 1, "at": "q = (1/7, 0, 1/7)", "equivalent_wavevectors": 8, "frequency_cm-1": 45, "speed_km_per_s": 4.4, "lifetime_ps": 25, "percent_of_heat": 2.9}, {"branch": 3, "at": "q = (1/7, 0, 0)", "equivalent_wavevectors": 4, "frequency_cm-1": 67, "speed_km_per_s": 9.1, "lifetime_ps": 10, "percent_of_heat": 2.8}, {"branch": 3, "at": "q = (1/7, 1/7, 1/7)", "equivalent_wavevectors": 8, "frequency_cm-1": 112, "speed_km_per_s": 8.4, "lifetime_ps": 6.8, "percent_of_heat": 2.6}, {"branch": 2, "at": "q = (1/7, 0, 0)", "equivalent_wavevectors": 4, "frequency_cm-1": 35, "speed_km_per_s": 4.8, "lifetime_ps": 28, "percent_of_heat": 2.2}, {"branch": 2, "at": "q = (1/7, 0, 1/7)", "equivalent_wavevectors": 8, "frequency_cm-1": 60, "speed_km_per_s": 5.5, "lifetime_ps": 11, "percent_of_heat": 1.9}, {"branch": 3, "at": "q = (0, 0, 1/7)", "equivalent_wavevectors": 2, "frequency_cm-1": 80, "speed_km_per_s": 9.9, "lifetime_ps": 9.2, "percent_of_heat": 1.7}], "heat_capacity_weighted_anharmonic_linewidth_percent_of_frequency": 1.9, "cubic_forces_at_classical_thermal_displacements_percent_of_harmonic": 17, "four_phonon_percent_of_heat_carrying_phonons_scattering": 8, "tunnelling_percent_of_conductivity": 6}, "structure": {"origin_choice": 2, "cell": {"a": 6.624, "c": 5.988}, "sites": [["Zr", "4a", 0, 0.75, 0.125], ["Si", "4b", 0, 0.25, 0.375], ["O", "16h", 0, 0.066, 0.1959]], "relaxed_in": "r²SCAN", "starting_structure": "a measured one from the Crystallography Open Database"}, "ground_state": {"method": "r²SCAN", "program": "dft", "energy_above_hull_meV_per_atom": 0, "magnetic_order": "none"}, "notes_on_the_results": {"notes": ["The conductivity would be 10% higher without four-phonon scattering, and 1% higher in the relaxation-time approximation.", "Our own correction for the longest sound waves, which phono3py's mesh samples poorly, gives 11% of the conductivity.", "A separate calculation of its harmonic spectrum, by frozen waves, found no imaginary mode at its own wavevectors."]}, "run_times": {"this_property": ["Drawing of randomly displaced supercells: 2 s on 4 vCPUs (AMD EPYC).", "r²SCAN single point, 34 runs: from 7 s (60 atoms, 2×2×2 k-mesh) to 23 s (60 atoms, 9 k-points) on 16 vCPUs, summing to 7.6 min.", "r²SCAN single point, 46 runs: from 10 s (36 atoms, 12 k-points) to 32 s (60 atoms, 6 k-points) on 4 vCPUs, summing to 15 min.", "r²SCAN DFPT permittivity and Born charges with their ground state (12 atoms, 4×4×4 k-mesh): 45 s on 4 vCPUs (AMD EPYC).", "phono3py and FourPhonon, phonon Boltzmann transport with three-phonon scattering and randomly sampled four-phonon processes, after a fit of force constants to given forces (12 atoms, 686 three-phonon q-points): 2.9 min on 16 vCPUs (AMD EPYC).", "Together these used 3.9 vCPU-hours."]}}